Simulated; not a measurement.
{"formula": "SbI3", "space_group": "R-3", "property": "relaxed structure and ground state", "method": {"name": "r²SCAN0", "program": "dft", "in_general": "The crystal is relaxed with density functional theory in a plane-wave PAW code, using r²SCAN0, a hybrid of r²SCAN with a quarter of exact exchange, with spin. DFT starts from a learned potential's guess (PET-MAD or PET-OMat) where that lies near the starting structure, and from the starting structure too where the guess goes far. A few collinear magnetic orders are tried wherever a moment survives, and the relaxation keeps the starting symmetry unless such an order lowers it. All this is at 0 K, for perfectly ordered crystals, without zero-point energy, spin–orbit coupling, a Hubbard U or long-range dispersion forces. Here r²SCAN relaxes each crystal first and searches its magnetic orders. r²SCAN0 then relaxes it again on a coarser k-mesh, and its energy is corrected to the usual mesh by the change that r²SCAN shows between the two. In HSE06, where we tested it, that leaves an error of about 2 meV per atom in an insulator, and up to 20 in a metal. Where both functionals give a crystal no moments and a gap of over 0.15 eV, and r²SCAN shows that the coarser mesh displaces its structure, that is corrected in the same way.", "caveats": ["Spin–orbit coupling, which is left out, may narrow this gap. In our tests on 207 iodides, pooled over methods from PBE and r²SCAN to hybrids and G₀W₀, it took 0.2 eV off the gap in the median, and up to 0.5."]}, "values": {"volume_Å3_per_atom": 47.05, "density_g_per_cm3": 4.43, "formation_energy_eV_per_atom": -0.395, "band_gap_eV": 3.81, "least_direct_gap_eV": 3.87, "magnetic_order": "none"}, "structure": {"cell": {"a": 7.726, "c": 21.847}, "sites": [["Sb", "6c", 0, 0, 0.1847], ["I", "18f", 0.023, 0.3581, 0.9171]], "relaxed_in": "r²SCAN0", "starting_structure": "a measured one from the Crystallography Open Database", "before_relaxation": {"space_group": "R-3", "cell": {"a": 7.48, "c": 20.9}, "sites": [["Sb", "6c", 0, 0, 0.182], ["I", "18f", 0.002, 0.3415, 0.9195]]}}, "measured": ["Measured at an unlisted temperature: a = 7.480 Å and c = 20.900 Å (Zeitschrift für Kristallographie 123, 67, 1966; COD 8104286). The relaxed volume is 11.5% larger. In the measured cell, the relaxed fractional coordinates put every atom within 0.16 Å of its measured place."], "notes_on_the_results": {"notes": ["Relaxed SbI₃: space group R-3, 8 atoms in the primitive cell, 47.05 Å³ per atom, 4.43 g/cm³", "Neighbours: Sb has 6 I (3 at 2.79 and 3 at 3.48 Å) [SbI₃ trigonal pyramid]. I has 2 Sb at 2.79 and 3.48 Å (92° apart).", "The strongest bonds, judged by their lengths, form separate SbI₃ groups, and the shortest contact between those is Sb–I at 3.48 Å.", "DFT ends in this structure both from the starting structure and from a learned potential's guess.", "Formation energy: −0.395 eV per atom, from rhombohedral Sb (space group R-3m) and solid I₂ (space group Cmce).", "Magnetism: no moments.", "r²SCAN had relaxed the crystal to 44.35 Å³ per atom.", "Band gap (r²SCAN0): 3.81 eV, indirect, from the zone-boundary point k = (0, 0, 1.5) to Γ. The least direct gap is 3.87 eV, at the zone-boundary point k = (0, 0, 1.5). Spin–orbit coupling, which is left out, may narrow this gap. In our tests on 207 iodides, pooled over methods from PBE and r²SCAN to hybrids and G₀W₀, it took 0.2 eV off the gap in the median, and up to 0.5. On this structure r²SCAN's gap is 2.56 eV, and its least direct gap is 2.63 eV. Here k is in the reciprocal axes of the conventional cell."]}, "run_times": {"this_calculation": ["r²SCAN single point, 4 runs (8 atoms): from 7 s (16 k-points) to 22 s (3×3×3 k-mesh, spin-polarised) on 4 vCPUs, summing to 57 s.", "r²SCAN relaxation, 3 runs (8 atoms): from 22 s (25 k-points, 4 steps) to 78 s (3×3×3 k-mesh, 13 steps) on 4 vCPUs, summing to 2.4 min.", "r²SCAN relaxation (8 atoms, 100 k-points, 4 steps): 21 s on 16 vCPUs (AMD EPYC).", "r²SCAN0 relaxation (8 atoms, 16 k-points, 13 steps): 7.2 min on 16 vCPUs (Intel Xeon).", "r²SCAN single point with band energies, 2 runs (8 atoms, 3×3×3 k-mesh): 6 s (bands at 8 k-points) and 36 s (bands at 52 k-points) on 4 vCPUs.", "r²SCAN0 single point with band energies (8 atoms, 3×3×3 k-mesh, bands at 1 k-point): 51 s on 16 vCPUs (Intel Xeon).", "Together these used 2.5 vCPU-hours."]}}